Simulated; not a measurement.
{"formula": "NiI2", "space_group": "R-3m", "property": "a calculation that gave no result", "of": "relaxed structure and ground state", "method": {"name": "r²SCAN-L", "program": "VASP 6.6.1", "in_general": "The crystal is relaxed with density functional theory in VASP, a plane-wave PAW code, using r²SCAN-L, a meta-GGA functional that takes the density's Laplacian in place of the orbitals' kinetic energy, with spin. DFT starts from a learned potential's guess (PET-MAD or PET-OMat) where that lies near the starting structure, and from the starting structure too where the guess goes far. A few collinear magnetic orders are tried wherever a moment survives, and the relaxation keeps the starting symmetry unless such an order lowers it. All this is at 0 K, for perfectly ordered crystals, without zero-point energy, spin–orbit coupling, a Hubbard U or long-range dispersion forces. VASP gives the energies, forces and stresses, and our own optimiser moves the atoms and the cell, with the stress corrected for the finite cutoff. With moments it converges badly in VASP at these settings. In our tests on 16 small magnets a tenth of its runs failed, and only four crystals had a result after four or more hours on 16 CPUs. Four elements that it doesn't take here converged in it to energies that seem too low by over 0.1 eV per atom, and a compound could do the same."}, "notes": ["Its times may leave out other runs that it had begun."], "structure": {"relaxed_in": null, "starting_structure": "a calculated one from the Materials Project", "before_relaxation": {"space_group": "R-3m", "cell": {"a": 3.955, "c": 21.024}, "sites": [["Ni", "3a", 0, 0, 0], ["I", "6c", 0, 0, 0.2605]]}}, "notes_on_the_results": {"notes": ["The electrons did not reach self-consistency."]}, "run_times": {"this_calculation": ["VASP, r²SCAN-L single point (3 atoms, 64 k-points, spin-polarised, light settings): 2.6 min on 4 vCPUs (Intel Xeon).", "The learned potential PET-OMat, finite-difference Hessian to precondition DFT's relaxation (3 atoms): 9 s on 4 vCPUs (AMD EPYC).", "VASP, r²SCAN-L relaxation, with its SCF unconverged, 2 runs (3 atoms, 108 k-points, spin-polarised): 13 min each on 16 vCPUs (Intel Xeon).", "VASP, check of an input that wasn't run, unfinished: 1 s on 16 vCPUs (Intel Xeon).", "Together these used 7.2 vCPU-hours."]}}